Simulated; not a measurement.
{"formula": "SnSeS", "space_group": "P3m1", "property": "point defect", "of": {"defect": "S on Se's site"}, "method": {"name": "HSE06 supercell at one k-point, with the atoms held where r²SCAN+rVV10 left them after a search in PBEsol, and corrected for its size", "program": "VASP 6.6.1, with our DFT code for the band gap and the permittivities, and pydefect 0.10.1 for the correction"}, "notes": ["Charges from +4 to −2 were calculated, in a supercell of 54 atoms whose images lie 11.2 Å apart. There, at one mean-value k-point, away from Γ, VASP relaxed 22 defect structures with PBEsol, and then, with r²SCAN+rVV10, the best at each charge that the defect held. A relaxation stops, often at its first step in the second functional, once it is predicted to gain under 4 meV more in the first or 8 meV in the second, and that gain is counted. One that runs out of steps may have up to 50 meV left. The size correction (after Kumagai and Oba) uses a static permittivity of 6.7 to 19.0 by axis.", "An electron that might trap itself beside it wasn't sought. Only the nearest neighbours are listed, so longer bonds may be left out.", "The remaining notes are on the crystal's structure and ground state.", "The gap in r²SCAN+rVV10 is typically 20 to 30% too narrow, by our tests.", "With spin–orbit coupling a gap in r²SCAN+rVV10 is usually too narrow, so it needn't be nearer the real one than the gap without."], "caution": "Some of these results are doubtful; see the notes after them.", "structure": {"cell": {"a": 3.744, "c": 6.097}, "sites": [["Sn", "1a", 0, 0, 0], ["Se", "1b", "1/3", "2/3", 0.2611], ["S", "1c", "2/3", "1/3", 0.7624]], "relaxed_in": "r²SCAN+rVV10", "starting_structure": "a calculated one from the Materials Project"}, "values": {"host_band_gap_eV": 1.62, "stable_charges": null, "transition_levels": [{"charges": "+2/0", "above_valence_band_eV": null, "below_conduction_band_eV": null}]}, "ground_state": {"method": "r²SCAN+rVV10", "program": "our DFT code", "energy_above_hull_meV_per_atom": 14, "magnetic_order": "none"}, "notes_on_the_results": {"notes": ["VASP then ran HSE06 on four of the defect's structures and on the perfect cell, with the atoms held. Those are the states that were stable in r²SCAN or might become so, and the hybrid hasn't tested any other charge. The valence-band top is the perfect cell's highest level, moved by r²SCAN's step from its k-point to the true top, and the gap of 1.6 eV is HSE06's by our DFT code. These values leave out spin–orbit coupling, which narrows the ground state's gap by 0.12 eV.", "The study in r²SCAN has these doubts. At a charge of +2, but for the move of the valence-band top to HSE06's, holes are bound hardly more deeply than in the perfect crystal, if at all, and may lie on the host. So that charge isn't counted. Whether a charge more positive than 0 is stable isn't known, since that turns on an energy that this method can't give. The hybrid ran only on its structures, so a level beside a charge of +2 isn't settled here either.", "A carrier is widely spread in the hybrid. In so small a cell its exchange with itself and the size correction then make its level too deep, so that isn't settled.", "A charge of +3 isn't counted, since its last carriers are probably the band's own, which only so small a cell holds near the defect.", "As the Fermi level rises through the gap, the defect's charge seems to go from +3 to +2, then 0. (+3/+2) isn't settled, and came out 0.17 eV above the valence-band top and 1.46 eV below the conduction-band bottom. (+2/0) isn't settled, and came out 0.30 eV above the valence-band top and 1.32 eV below the conduction-band bottom. It takes more than one electron at once, and there the charge +1 lies at most 0.30 eV higher (which is what a free hole adds to the charge of 0), so the size of any negative U isn't known. No negative state was found to be stable in the gap.", "Counting from the valence-band top, the study from r²SCAN+rVV10's energies, in the same gap, has (+2/0) at 0.15 eV. Not all of that study's levels are settled.", "At a charge of 0, it has 3 Sn at 2.57 Å, where Se had 3 Sn at 2.68 Å. At a charge of +2, it has 3 Sn at 2.55 to 2.58 Å, where Se had 3 Sn at 2.68 Å, and 2 S atoms have moved 0.8 to 0.9 Å towards the defect's site, and two S have formed a bond of 2.10 Å. At a charge of +3, with one unpaired electron and 81% of the atoms' spin on six Se, it has 3 Sn at 2.54 to 2.59 Å, where Se had 3 Sn at 2.68 Å, and 2 S atoms have moved 0.8 to 1.0 Å towards the defect's site, and two S have formed a bond of 2.10 Å.", "At a charge of +3 a carrier has a wide orbital, which in so small a cell gains up to 0.10 eV too much by exchange with itself, so it may be bound that much less.", "That near the valence-band top, and at so high a charge, (+3/+2) may not lie in the gap at all, given the error of the correction for the cell's size.", "The remaining notes are on the crystal's structure and ground state.", "Another structure of this formula, one from OQMD in space group Pmn2_1, lies 9 meV per atom below the crystal."], "on_the_method": {"known_error": "This sort of defect wasn't checked systematically, but donors' levels deeper than 0.1 eV were 0.3 eV from measured ones on average, and anion vacancies' 0.5 eV."}}, "run_times": {"this_property": ["Our DFT code, r²SCAN single point, 2 runs (3 atoms): 6 s (144 k-points) and 11 s (600 k-points) on 4 vCPUs (AMD EPYC).", "Our DFT code, r²SCAN single point with band energies, 3 runs (3 atoms, 144 k-points): from 6 s (bands at 35 k-points) to 8 s (bands at 127 k-points) on 4 vCPUs (AMD EPYC), summing to 20 s.", "Our DFT code, HSE06 single point with band energies (3 atoms, 243 k-points, bands at 5 k-points): 41 s on 16 vCPUs (Intel Xeon).", "Our DFT code, r²SCAN single point with band energies (3 atoms, 288 k-points, bands at 4 k-points): 4 s on 4 vCPUs (Intel Xeon).", "Our DFT code, r²SCAN DFPT Γ-point phonons, permittivity and Born charges with their ground state (3 atoms, 243 k-points, further k-points of its own for the field's response): 44 s on 4 vCPUs (Intel Xeon).", "pydefect, finite-size charge corrections, 29 runs: 1 to 4 s each on 4 vCPUs, summing to 64 s.", "Its runs, timed or not, include those on the perfect crystal, and the semilocal search for the defect's structures."]}}